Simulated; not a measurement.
{"formula": "BaDyFe2O5", "space_group": "Pmma", "property": "phonon spectrum", "method": {"name": "harmonic phonons by finite displacements in r²SCAN+U", "program": "Our DFT code for the forces and phonopy 4.13 for the interpolation, with our own scripts for the force constants and sums", "known_error": "In our tests of r²SCAN, 11 of 136 crystals with a measured structure had an imaginary mode, and in 7 crystals whose lowest mode was at 20i to 73i cm⁻¹, VASP's lay within 9 cm⁻¹ of it."}, "notes": ["The force constants are from frozen waves at 8 distinct wavevectors, on a superlattice that is at least 7 Å across.", "The LO–TO splitting is from Born charges and ε∞ found by perturbation theory in our DFT code with PBEsol+U, on the crystal as relaxed in PBEsol+U, with a U of 3.5 eV on Fe, so the longitudinal modes and the highest frequency are less sure than the rest.", "The optical frequencies at Γ are without the shift of the longitudinal modes.", "The zone's boundary is listed only where a wave doubles the cell.", "The dispersion's lines are in the reciprocal axes of the conventional cell, and run from Γ up to the wave that doubles the primitive cell. A point with * is interpolated, which is least sure for the lowest branches, and can make a real mode imaginary. At ζ = 0 the longitudinal modes have their shift for that direction. On a superlattice under 10 Å across, a low mode with * can be off by half or more, as one was in our test of HfVGe.", "A negative frequency is an imaginary one.", "Wavevectors q are in the reciprocal axes of the conventional cell.", "Our tests of these vibrations against measurement had no crystal with a partly filled 4f shell in the core.", "The remaining notes are on the crystal's structure and ground state.", "Dy is calculated as trivalent, with its 4f electrons held in the core, so their moment and levels are left out. Its PAW file is pslibrary's, regenerated with an added f projector that was set by agreement with VASP.", "In our tests on oxides, the gap in r²SCAN with a U missed measured ones by 0.5 eV on average, and was about as often too wide as too narrow.", "r²SCAN+U can choose the wrong magnetic order, or give one to a crystal that really has none."], "caution": "Some of these results are doubtful; see the notes after them.", "values": {"has_imaginary_modes": true, "most_imaginary_frequency_cm-1": -55, "most_imaginary_at": "q = (0, 1/2, 0)", "highest_frequency_cm-1": 683, "optical_frequencies_at_gamma_cm-1": [51, 66, 79, 79, 92, 94, 98, 102, 130, 137, 139, 141, 147, 153, 153, 171, 175, 177, 189, 212, 223, 236, 242, 246, 256, 278, 281, 282, 289, 294, 310, 320, 329, 333, 340, 369, 370, 381, 405, 450, 458, 525, 534, 538, 554, 565, 575, 580, 584, 635, 636], "highest_longitudinal_frequency_at_gamma_cm-1": 663, "frequencies_at_zone_boundary_cm-1": {"q = (0, 1/2, 0)": [-55, 61, 62, 85, 91, 93, 98, 99, 108, 113, 116, 121, 149, 157, 182, 183, 184, 185, 194, 208, 209, 215, 218, 240, 243, 250, 254, 279, 292, 296, 305, 306, 310, 329, 332, 333, 337, 342, 368, 385, 397, 398, 414, 432, 486, 504, 509, 516, 550, 575, 633, 647, 671, 674], "q = (0, 1/2, 1/2)": [-42, 71, 72, 72, 79, 89, 93, 95, 102, 104, 113, 125, 128, 149, 155, 173, 179, 183, 186, 187, 191, 210, 241, 253, 264, 272, 281, 298, 298, 300, 301, 302, 308, 319, 328, 328, 335, 340, 375, 384, 396, 399, 418, 440, 475, 505, 508, 511, 558, 578, 609, 655, 668, 683], "q = (0, 0, 1/2)": [43, 53, 54, 55, 71, 79, 80, 98, 102, 107, 115, 122, 137, 142, 151, 155, 156, 162, 166, 175, 182, 186, 198, 200, 218, 248, 250, 254, 280, 289, 297, 303, 313, 322, 324, 331, 337, 365, 366, 367, 414, 442, 448, 450, 526, 533, 536, 555, 565, 568, 580, 583, 647, 670], "q = (1/2, 0, 0)": [48, 48, 67, 67, 84, 84, 86, 86, 94, 94, 108, 108, 137, 137, 157, 157, 168, 168, 173, 173, 193, 193, 211, 211, 238, 238, 265, 265, 271, 271, 287, 287, 303, 303, 348, 348, 354, 354, 356, 356, 429, 429, 449, 449, 529, 529, 561, 561, 581, 581, 603, 603, 637, 637], "q = (1/2, 1/2, 0)": [62, 62, 95, 95, 98, 98, 109, 109, 115, 115, 116, 116, 161, 161, 175, 175, 205, 205, 210, 210, 219, 219, 223, 223, 238, 238, 254, 254, 265, 265, 299, 299, 314, 314, 342, 342, 343, 343, 392, 392, 413, 413, 416, 416, 457, 457, 505, 505, 571, 571, 659, 659, 667, 667], "q = (1/2, 0, 1/2)": [63, 63, 68, 68, 72, 72, 85, 85, 104, 104, 117, 117, 150, 150, 160, 160, 173, 173, 175, 175, 184, 184, 190, 190, 223, 223, 266, 266, 273, 273, 301, 301, 305, 305, 348, 348, 352, 352, 370, 370, 420, 420, 446, 446, 526, 526, 562, 562, 572, 572, 580, 580, 659, 659], "q = (1/2, 1/2, 1/2)": [68, 68, 76, 76, 97, 97, 108, 108, 109, 109, 112, 112, 152, 152, 177, 177, 179, 179, 190, 190, 216, 216, 235, 235, 240, 240, 271, 271, 302, 302, 303, 303, 306, 306, 336, 336, 343, 343, 379, 379, 417, 417, 426, 426, 456, 456, 498, 498, 575, 575, 645, 645, 678, 678]}, "dispersion_cm-1": {"(ζ, 0, 0)": {"ζ = 0": [0, 0, 0, 55, 66, 79, 79, 93, 94, 98, 102, 130, 137, 139, 141, 153, 153, 167, 175, 177, 187, 189, 223, 229, 236, 242, 246, 256, 278, 281, 282, 294, 310, 320, 329, 333, 340, 358, 370, 381, 405, 411, 450, 458, 534, 538, 554, 565, 575, 580, 584, 598, 635, 636], "ζ = 1/4*": [26, 40, 59, 60, 69, 77, 81, 92, 92, 95, 99, 131, 137, 141, 147, 153, 155, 172, 174, 176, 188, 189, 218, 220, 238, 242, 252, 259, 277, 279, 283, 296, 296, 313, 340, 341, 342, 358, 365, 367, 417, 420, 448, 456, 532, 532, 556, 565, 580, 583, 590, 602, 636, 637], "ζ = 1/2": [48, 48, 67, 67, 84, 84, 86, 86, 94, 94, 108, 108, 137, 137, 157, 157, 168, 168, 173, 173, 193, 193, 211, 211, 238, 238, 265, 265, 271, 271, 287, 287, 303, 303, 348, 348, 354, 354, 356, 356, 429, 429, 449, 449, 529, 529, 561, 561, 581, 581, 603, 603, 637, 637]}, "(0, ζ, 0)": {"ζ = 0": [0, 0, 0, 51, 66, 79, 80, 92, 94, 98, 102, 130, 137, 139, 141, 147, 153, 168, 171, 175, 185, 189, 212, 223, 236, 242, 247, 256, 278, 281, 282, 289, 310, 320, 329, 333, 340, 369, 370, 381, 405, 422, 450, 458, 525, 534, 538, 555, 565, 575, 580, 635, 636, 659], "ζ = 1/4*": [50, 62, 73, 84, 86, 92, 98, 100, 104, 104, 114, 118, 151, 160, 161, 165, 167, 171, 206, 218, 219, 228, 229, 230, 235, 241, 243, 244, 270, 280, 287, 293, 300, 301, 310, 337, 342, 361, 372, 372, 422, 423, 454, 460, 460, 489, 518, 522, 560, 575, 640, 648, 657, 658], "ζ = 1/2": [-55, 61, 62, 85, 91, 93, 98, 99, 108, 113, 116, 121, 149, 157, 182, 183, 184, 185, 194, 208, 209, 215, 218, 240, 243, 250, 254, 279, 292, 296, 305, 306, 310, 329, 332, 333, 337, 342, 368, 385, 397, 398, 414, 432, 486, 504, 509, 516, 550, 575, 633, 647, 671, 674]}, "(0, 0, ζ)": {"ζ = 0": [0, 0, 0, 51, 66, 79, 79, 92, 98, 100, 130, 132, 137, 139, 141, 147, 153, 154, 171, 175, 177, 198, 212, 223, 236, 246, 253, 256, 278, 281, 282, 289, 294, 320, 329, 333, 340, 369, 370, 373, 405, 422, 450, 458, 525, 534, 538, 554, 565, 579, 580, 584, 636, 663], "ζ = 1/4*": [27, 28, 54, 59, 68, 72, 79, 87, 98, 101, 128, 139, 139, 140, 145, 149, 155, 156, 167, 169, 183, 187, 204, 221, 225, 248, 248, 254, 281, 289, 294, 296, 296, 322, 327, 332, 338, 367, 369, 370, 409, 431, 451, 454, 525, 534, 537, 554, 565, 573, 580, 584, 642, 667], "ζ = 1/2": [43, 53, 54, 55, 71, 79, 80, 98, 102, 107, 115, 122, 137, 142, 151, 155, 156, 162, 166, 175, 182, 186, 198, 200, 218, 248, 250, 254, 280, 289, 297, 303, 313, 322, 324, 331, 337, 365, 366, 367, 414, 442, 448, 450, 526, 533, 536, 555, 565, 568, 580, 583, 647, 670]}}, "density_of_states": {"bin_width_cm-1": 40, "percent_of_modes": [0, 7, 14, 5, 11, 9, 8, 10, 7, 4, 5, 4, 4, 2, 4, 2, 5, 0], "percent_imaginary": "<0.1"}, "mean_frequency_cm-1": null, "zero_point_energy_meV_per_atom": null, "vibrational_entropy_J_per_K_mol_atoms": null, "isochoric_heat_capacity_J_per_K_mol_atoms": null}, "structure": {"cell": {"a": 8.059, "b": 3.843, "c": 7.56}, "sites": [["Ba", "2a", 0, 0, 0], ["Dy", "2c", 0, 0, 0.5], ["Fe", "2f", 0.25, 0.5, 0.2554], ["Fe", "2f", 0.25, 0.5, 0.7306], ["O", "2e", 0.25, 0, 0.315], ["O", "2e", 0.25, 0, 0.6771], ["O", "2f", 0.25, 0.5, 0.0051], ["O", "4j", 0.0126, 0.5, 0.313]], "relaxed_in": "r²SCAN+U (U = 2.5 eV on Fe)", "starting_structure": "a measured one from the Crystallography Open Database"}, "ground_state": {"method": "r²SCAN+U", "program": "our DFT code", "energy_above_hull_meV_per_atom": 16, "magnetic_order_without_4f_moments": "antiferromagnetic"}, "notes_on_the_results": {"notes": ["There are imaginary modes at 2 of the 8 wavevectors that were calculated. The lowest calculated mode is 55i cm⁻¹ at q = (0, 1/2, 0). It has 95% of its kinetic energy on O. O moves furthest. So the crystal would distort at 0 K, unless zero-point motion prevents it. Heat can make such a structure stable, which harmonic phonons can't show.", "The sums over the modes don't count as values, since they need every mode to be real. With every imaginary mode taken as a real one of the same size, the sums over the zone give a mean frequency of 290 cm⁻¹, a zero-point energy of 53.9 meV per atom, and at 298 K an entropy of 24.1 and a heat capacity of 20.6 J/(K·mol of atoms).", "The forces are those of its calculated antiferromagnetic order at 0 K.", "The remaining notes are on the crystal's structure and ground state.", "The lowest calculated mixture of competing phases rests on the fitted energy of Fe, with which that metal's compounds are usually off by 0.1 eV for each of its atoms, and seldom by over 0.3. Alloys and other metal-rich compounds of Fe are left out in r²SCAN+U, and one of them might lower the mixture."]}, "run_times": {"this_property": ["Our DFT code, r²SCAN+U single point, 83 runs (spin-polarised): from 32 s (36 atoms, 48 k-points) to 4.5 min (72 atoms, 24 k-points) on 16 vCPUs, summing to 3.1 h.", "Our DFT code, PBEsol+U single point, 2 runs (36 atoms, 3×3×3 k-mesh, spin-polarised): 34 to 37 s each on 4 vCPUs (Intel Xeon).", "Our DFT code, PBEsol+U search for the lowest filling of the orbitals (36 atoms, 8 k-points, spin-polarised, light settings): 1.7 min on 4 vCPUs (Intel Xeon).", "Our DFT code, PBEsol+U relaxation, 2 runs (36 atoms, spin-polarised): 1.8 min (96 k-points, 2 steps) and 2.2 min (3×3×3 k-mesh, 12 steps) on 16 vCPUs (AMD EPYC).", "Our DFT code, PBEsol+U single point with band energies, 3 runs (36 atoms, 96 k-points, spin-polarised): from 40 s (bands at 11 k-points) to 74 s (bands at 53 k-points) on 16 vCPUs (AMD EPYC), summing to 2.9 min.", "Our DFT code, PBEsol+U DFPT permittivity and Born charges with their ground state (36 atoms, 54 k-points, 96-point k-mesh for the field's response in a reduced basis, spin-polarised): 14 min on 32 vCPUs (AMD EPYC).", "phonopy, phonon spectrum and thermal properties from given force constants (18 atoms): 7 s on 4 vCPUs (Intel Xeon).", "phonopy, phonon density of states from given force constants (18 atoms): 2 s on 4 vCPUs (Intel Xeon).", "phonopy, phonon dispersion from given force constants (18 atoms): 1 s on 4 vCPUs (Intel Xeon).", "Together these used 60 vCPU-hours."]}}